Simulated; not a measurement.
{"formula": "MnVF5", "space_group": "Immm", "property": "orbital make-up of the electronic states", "method": {"name": "r²SCAN+U (U = 1.7 eV on Mn and 1 eV on V), with Löwdin's projections of the states", "program": "our DFT code", "known_error": "In our tests on eleven compounds of Cr to Ni, VASP's U, which acts on other orbitals than our DFT code's, gave the d states 1 to 9 points more of the valence edge, in one made the lowest empty state another band's, and moved the d states' centre up by up to 0.4 eV and the anion's p down by up to 0.6 in the five where those were compared, while another choice of orbitals often changes a share by 10 to 60% of itself."}, "notes": ["Our DFT code projects the states on free atoms' orbitals, made orthogonal by Löwdin's method, and our own script averages over energy, so counts and shares are approximate.", "A shell's centre is the mean energy of the middle 80% of its filled states, over all its element's atoms, and its marks are the means around their 10% and 90% points. Its count includes its share of the bonds, so a formally empty shell has one too.", "What a shell has below the lowest energy that is counted, as in the 2s bands of N, O and F, is left out, so its count can be short.", "Energies are from the valence-band top, and states are counted down to −12 eV. A shell may have gaps between its marks, so its centre is a mean and needn't be a level. Weight in a distant band can pull a mark far out, and the centre too.", "The U lowers the filled states of the shell that it acts on and raises the empty ones, so these figures depend on its size.", "The shares of the highest filled and the lowest empty state are means over any states that are degenerate with them. Those within 0.3 eV can differ, since a flatter band nearby can outweigh that state.", "The rest of the states lies in shells that aren't named, such as most elements' outer s, or in no orbital, as between the atoms. Most metals' empty p shells aren't projected on, so their neighbours' counts and shares take in part of that weight.", "The remaining notes are on the crystal's structure and ground state.", "In our tests on five chlorides and bromides, the gap in r²SCAN with a U was up to 1.5 eV too narrow. We have tested no fluoride, whose gap may be several eV too narrow.", "r²SCAN+U can choose the wrong magnetic order, or give one to a crystal that really has none."], "caution": "The crystal's structure or ground state is in some doubt; see the notes after the results.", "values": {"filled_shells": {"Mn 3d": {"electrons_per_atom": 5.1, "centre_eV": -2.92, "lower_mark_eV": -5.8, "upper_mark_eV": -1.5}, "V 3d": {"electrons_per_atom": 2.9, "centre_eV": -2.45, "lower_mark_eV": -6.6, "upper_mark_eV": 0.0}, "F 2p": {"electrons_per_atom": 5.7, "centre_eV": -5.1, "lower_mark_eV": -6.7, "upper_mark_eV": -3.6}}, "shares_within_0.3_eV_of_the_valence_band_top_percent": {"V 3d": 79, "F 2p": 17, "Mn 3d": 2, "the rest": 2}, "shares_within_0.3_eV_of_the_conduction_band_bottom_percent": {"V 3d": 87, "F 2p": 11, "the rest": 2}, "shares_of_the_highest_filled_state_percent": {"V 3d": 78, "F 2p": 20, "Mn 3d": 1, "the rest": 1}, "shares_of_the_lowest_empty_state_percent": {"V 3d": 88, "F 2p": 10, "the rest": 2}}, "structure": {"cell": {"a": 3.835, "b": 6.387, "c": 7.829}, "sites": [["Mn", "2a", 0, 0, 0], ["V", "2c", 0.5, 0.5, 0], ["F", "2d", 0.5, 0, 0.5], ["F", "4h", 0, 0.3038, 0.5], ["F", "4i", 0, 0, 0.2553]], "relaxed_in": "r²SCAN+U (U = 1.7 eV on Mn and 1 eV on V)", "starting_structure": "a calculated one from the Alexandria database"}, "ground_state": {"method": "r²SCAN+U", "program": "our DFT code", "energy_above_hull_meV_per_atom": 38, "magnetic_order": "antiferromagnetic"}, "notes_on_the_results": {"notes": ["The remaining notes are on the crystal's structure and ground state.", "Another structure of this formula, one built by analogy in space group C2/c, lies 32 meV per atom below the crystal.", "The electrons with a U may settle in several states, and this is the lowest that a search found in this cell."]}, "run_times": {"this_property": ["Our DFT code, r²SCAN+U single point with density of states (14 atoms, 100 k-points, 1,089-point k-mesh for the density of states, spin-polarised): 24 s on 16 vCPUs (AMD EPYC)."]}}